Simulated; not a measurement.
{"formula": "LiCdSbF6", "space_group": "P312", "property": "orbital make-up of the electronic states", "method": {"name": "r²SCAN, with Löwdin's projections of the states", "program": "our DFT code", "known_error": "In our tests on 61 crystals, our DFT code and VASP agreed within 0.05 eV on a centre and 1 point on a share nine times in ten, but another choice of orbitals often changes a share by 10 to 60% of itself, and typically moves a centre by 0.1 eV, or by 0.3 for an early metal's d and 0.7 for a metal's p."}, "notes": ["Our DFT code projects the states on free atoms' orbitals, made orthogonal by Löwdin's method, and our own script averages over energy, so counts and shares are approximate.", "A shell's centre is the mean energy of the middle 80% of its filled states, over all its element's atoms, and its marks are the means around their 10% and 90% points. Its count includes its share of the bonds, so a formally empty shell has one too.", "What a shell has below the lowest energy that is counted, as in the 2s bands of N, O and F, is left out, so its count can be short.", "In our tests against measurement (in arXiv:1505.05245 and arXiv:2007.11150), r²SCAN put the d states of Zn and Cd 1.6 to 3.2 eV too high.", "Energies are from the valence-band top, and states are counted down to −12 eV, or −17 for Cd 4d and Sb 5s. A shell may have gaps between its marks, so its centre is a mean and needn't be a level. Weight in a distant band can pull a mark far out, and the centre too.", "The shares of the highest filled and the lowest empty state are means over any states that are degenerate with them. Those within 0.3 eV can differ, since a flatter band nearby can outweigh that state.", "These states are calculated without spin–orbit coupling, which would split Sb 5p.", "The remaining notes are on the crystal's structure and ground state.", "The gap of a halide in r²SCAN is typically 25 to 35% too narrow, by our tests."], "caution": "Some of these results are doubtful; see the notes after them.", "structure": {"cell": {"a": 5.395, "c": 4.898}, "sites": [["Li", "1a", 0, 0, 0], ["Cd", "1c", "1/3", "2/3", 0], ["Sb", "1f", "2/3", "1/3", 0.5], ["F", "6l", 0.3214, 0.0113, 0.7628]], "relaxed_in": "r²SCAN", "starting_structure": "a calculated one from the Alexandria database"}, "values": {"filled_shells": {"Cd 4d": {"electrons_per_atom": 9.9, "centre_eV": -6.79, "lower_mark_eV": -7.4, "upper_mark_eV": -4.0}, "Sb 5s": {"electrons_per_atom": 1.8, "centre_eV": -5.66, "lower_mark_eV": -9.1, "upper_mark_eV": -0.3}, "Sb 5p": {"electrons_per_atom": 1.0, "centre_eV": -5.28, "lower_mark_eV": -6.7, "upper_mark_eV": -4.1}, "F 2p": {"electrons_per_atom": 5.7, "centre_eV": -3.96, "lower_mark_eV": -6.1, "upper_mark_eV": -2.6}}, "shares_within_0.3_eV_of_the_valence_band_top_percent": {"F 2p": 59, "Sb 5s": 37, "Cd 4d": 2, "the rest": 3}, "shares_within_0.3_eV_of_the_conduction_band_bottom_percent": {"Sb 5p": 40, "F 2p": 13, "Sb 5s": 1, "the rest": 46}, "shares_of_the_highest_filled_state_percent": {"F 2p": 60, "Sb 5s": 37, "Cd 4d": 2, "the rest": 1}, "shares_of_the_lowest_empty_state_percent": {"Sb 5p": 40, "F 2p": 12, "the rest": 47}}, "ground_state": {"method": "r²SCAN", "program": "our DFT code", "energy_above_hull_meV_per_atom": 103, "magnetic_order": "none"}, "notes_on_the_results": {"notes": ["The rest of the states lies in shells that aren't named, such as most elements' outer s, or in no orbital, as between the atoms. At the conduction-band bottom it is so large that the named shells are a poor description. Most metals' empty p shells aren't projected on, so their neighbours' counts and shares take in part of that weight."]}, "run_times": {"this_property": ["Our DFT code, r²SCAN single point with density of states (9 atoms, 180 k-points, 12×12×12 k-mesh for the density of states): 21 s on 16 vCPUs (Intel Xeon)."]}}